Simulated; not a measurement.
{"step": "CH3NH* → CH3* + NH*", "face": "η₂-CuAl(001)", "about": "Part of a network of reactions for the thermal atomic layer deposition of CuAl on itself. The slab was cut from the crystal at rev-vdW-DF2's lattice (a = 12.064, b = 4.085, c = 6.914 Å), and is 11.3 Å thick, with its lowest 70% of atoms held and Al and Cu outermost. That cell is monoclinic, with β = 124.9°. In rev-vdW-DF2 it had the lowest surface energy of 43 endings of 6 low-index faces that aren't polar, each in its smallest cell, at chemical potentials midway between those of the film's equilibria with its two neighbouring solids. In rev-vdW-DF2's tests of this slab with Cl, CO and an adatom, a finer k-mesh than the energies' moved an energy of adsorption by up to 0.02 eV (1.6%), a wider cell (where the site was the same) by 0.01 eV (1.1%), and more held layers by 0.05 eV (3.6%), where the percentages are of those energies' mean size. The film is taken to be this form of the crystal, though it may grow in another, or be amorphous.", "method": "Plane-wave PAW DFT in our DFT code. rev-vdW-DF2 made the structures and vibrations, from starts that learned potentials proposed, and r²SCAN+rVV10, optB88-vdW and RPBE are single points on those structures. optB88-vdW is close kin to rev-vdW-DF2, so their agreement shows little, and RPBE has no dispersion, so it binds large fragments too weakly. A star marks what is adsorbed. Each fragment is alone in its cell on a clean face, where a film that grows is crowded and rough. Energies are electronic, with no zero-point energy unless they say so. The slab is Al60Cu55, with its lowest 80 atoms held, in a cell of 1.23 nm² by 27.5 Å, with a dipole correction. Its k-mesh is 2×2 shifted for structures and 3×3 shifted for energies, which are extrapolated from a Gaussian smearing of 0.2 eV. Each energy had a search for lower electronic states. rev-vdW-DF2's also tested for a magnet, and the other methods have spin only where it found one. Wavenumbers are with the slab held still, so by the reduced mass the stretch of a bond to one of its atoms is too low, by up to about half where that atom is much the lighter. Reactants and products are each at their lowest found, and apart, from runs that aren't among those timed here. Atoms count as bonded within 1.22 times the sum of their covalent radii plus 0.1 Å, and hollows of different stacking aren't told apart.", "search": "The learned potential PET-MAD began 18 scans and 40 guesses with the bonds half made, and refined the lowest, which it also tried at 24 other places. Another learned potential climbed from 32 copies of the lowest tops. DFT tried 4 of the lowest paths, and a lower one may exist. Moves between sites and conformers are taken to be faster than the step. One calculator jumped between all these structures, which is the likely cause of any warning on its trajectory's energy.", "known_errors": ["Against 15 barriers of small molecules on Ru, Rh, Ir and NiAl, derived from measurements (three are those of functionals that match molecular beams, one of them RPBE), the mean absolute error was 0.41 eV (46% of the mean size) in rev-vdW-DF2, 0.50 (55%) in r²SCAN+rVV10, 0.35 (39%) in optB88-vdW and 0.16 (18%) in RPBE. On average rev-vdW-DF2 put the 7 from the gas 0.56 eV (77%) too low, the 5 splittings on the surface 0.29 eV (31%) too low and the 3 recombinations 0.28 eV (22%) too high. In rev-vdW-DF2, 29 differences between them of over 0.2 eV (0.87 on average) were 58% off, and 86% had the right sign. So rev-vdW-DF2 missed our pass mark (0.2 eV and 25%, with differences under 50% off and 85% right in sign). RPBE met it. Trends between faces are barely tested. No measured case had a halogen, a precursor or a large ligand, or was on Mo or a silicide.", "A random 162 steps were searched again on PET-MAD alone, about three times as hard and from another seed. In rev-vdW-DF2 its top was over 0.1 eV lower (about 14% of a typical barrier) in 24, and that much higher in 11. Only 10 of the lower ones were converged saddles that lead to the products, and those were at most 0.5 eV lower.", "As a test of the program alone, VASP made r²SCAN+rVV10 single points on the same structures for 1099 steps of smaller fragments without spin. Its barriers differed from our DFT code's by a mean 0.004 eV (0.6% of their mean size), and by at most 0.03."], "outcome": "The top is a saddle that was converged on DFT's forces, with a negative curvature along its mode. DFT relaxations from its two sides gave the structures before and after it. Those could stop at 0.05 eV/Å, so either may be a shelf and no true minimum.", "top_above_the_reactants_eV": {"rev-vdW-DF2": 2.23, "r²SCAN+rVV10": 2.39, "optB88-vdW": 2.19, "RPBE": 2.25, "range": "0.20 eV, 9% of their mean size (0.20 eV without RPBE)"}, "reaction_energy_eV": {"rev-vdW-DF2": -0.02, "r²SCAN+rVV10": 0.05, "optB88-vdW": -0.16, "RPBE": -0.06, "range": "0.21 eV, of values near zero (0.21 eV without RPBE)", "signs": "differ"}, "rates": {"about": "By transition-state theory, at kT/h over the highest in free energy of the top and the two sides, with no tunnelling, diffusion or count of equivalent paths. Where two fragments meet, a constant is per site, and is to be multiplied by both coverages. The adsorbate's atoms vibrate harmonically on a rigid slab, with imaginary modes and those under 50 cm⁻¹ raised to that, which understates the entropy of what is loosely bound.", "°C": [200, 300, 400], "forward": {"rev-vdW-DF2_zero_point_change_to_the_top_eV": -0.17, "rev-vdW-DF2_prefactor_over_the_top_at_300_°C_per_s": "3.9e+13", "log10_rate_constant_per_s": {"rev-vdW-DF2": [-8.5, -4.5, -1.7], "r²SCAN+rVV10": [-10.1, -5.9, -2.9], "optB88-vdW": [-8.0, -4.1, -1.4], "RPBE": [-8.7, -4.7, -1.8], "range": [2.1, 1.8, 1.5], "range_without_RPBE": [2.1, 1.8, 1.5]}}, "backward": {"rev-vdW-DF2_zero_point_change_to_the_top_eV": -0.02, "rev-vdW-DF2_prefactor_over_the_top_at_300_°C_per_s": "3.7e+12", "log10_rate_constant_per_s": {"rev-vdW-DF2": [-11.3, -7.1, -4.1], "r²SCAN+rVV10": [-12.2, -7.8, -4.8], "optB88-vdW": [-12.3, -7.9, -4.8], "RPBE": [-11.9, -7.6, -4.6], "range": [1.0, 0.8, 0.7], "range_without_RPBE": [1.0, 0.8, 0.7]}}}, "in_rev-vdW-DF2": {"apart": {"CH3NH*": "N to 2 Al", "CH3*": "C to 1 Al", "NH*": "N to 2 Al"}, "along_the_path": {"before": {"eV_against_the_top_on_the_structures_mesh": -2.23, "parting_C1–N5_Å": 1.48, "bonded": "N to 2 Al"}, "top": {"eV_against_the_top_on_the_structures_mesh": 0.0, "parting_C1–N5_Å": 2.26, "bonded": "C to 1 Al; N to 2 Al"}, "after": {"eV_against_the_top_on_the_structures_mesh": -2.36, "parting_C1–N5_Å": 3.26, "bonded": "C to 1 Al; N to 3 Al"}}, "at_the_top": {"bonds_to_the_slab_Å": {"C1–Al(s)": [2.43], "N5–Al(s)": [1.9, 1.95]}, "own_bonds_Å": {"C1–H2": 1.09, "C1–H3": 1.09, "C1–H4": 1.1, "N5–H6": 1.03}, "bader_charge_e": -1.37, "bader_charges_e": {"C1": -0.26, "H2": 0.03, "H3": 0.03, "H4": 0.02, "N5": -1.52, "H6": 0.34}, "work_function_eV": {"clean": 4.09, "with_it": 3.97}, "largest_move_of_a_slab_atom_Å": 0.46, "wavenumbers_cm-1": "476i 85 109 143 215 352 461 527 607 688 897 976 1352 1381 2951 3083 3127 3336", "structure_Å": "C1 0.00 0.00 2.69; H2 -1.07 0.19 2.61; H3 0.51 0.63 3.42; H4 0.25 -1.06 2.80; N5 0.97 1.31 1.13; H6 1.81 1.42 1.70; Al(s) 0.61 -0.40 0.37; Al(s) 0.42 2.90 0.14"}}, "run_times": ["a search for a fragment's poses with the learned potential PET-MAD (121 atoms): 347 s on 16 vCPUs (Intel Xeon).", "a search for a step's saddles with the learned potential PET-MAD (121 atoms): 2,464 s on 16 vCPUs (Intel Xeon).", "rev-vdW-DF2 search for a saddle and its ends in our DFT code, with the learned potential PET-MAD choosing the steps, 2 runs (121 atoms): 2,556 to 3,078 s each on 16 vCPUs (Intel Xeon).", "rev-vdW-DF2 relaxation of a slab in our DFT code (115 atoms): 109 s on 16 vCPUs (Intel Xeon).", "rev-vdW-DF2 single point on a slab in our DFT code, with a search for lower electronic states, 3 runs (115 to 121 atoms): 61 to 1,246 s each on 16 vCPUs (Intel Xeon).", "r²SCAN+rVV10 single point on a slab in our DFT code, with a search for lower electronic states, 2 runs (115 to 121 atoms): 171 to 510 s each on 16 vCPUs (AMD EPYC, Intel Xeon).", "optB88-vdW single point on a slab in our DFT code, with a search for lower electronic states, 2 runs (115 to 121 atoms): 140 to 266 s each on 16 vCPUs (Intel Xeon).", "RPBE single point on a slab in our DFT code, with a search for lower electronic states, 2 runs (115 to 121 atoms): 43 to 96 s each on 16 vCPUs (AMD EPYC, Intel Xeon).", "searches for saddles and their ends with a learned potential, and not DFT (121 atoms): 28 s on one shared H100.", "rev-vdW-DF2 force constants of an adsorbate by finite differences in our DFT code (121 atoms): 1,409 s on 16 vCPUs (Intel Xeon)."]}